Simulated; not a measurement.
{"material": "amorphous SiO₂/largely crystalline HfO₂ with an oxide layer of 50% Al and 50% Ca, at 3.6×10¹⁴ cations/cm²", "family": "thinner and thicker dipole layers between amorphous silica and largely crystalline hafnia", "design": {"dopant": "Al", "codopant": "Ca", "share": 50, "cations": 4}, "added_cations_1e14_per_cm2": {"Al": 1.81, "Ca": 1.81}, "method": "Learned potentials made this structure. NEP89 quenched the two films, and PET-MAD relaxed them, and then, with every mass set to 25 u, melted the middle of the stack at 5000 K, held it at 3200 K for 4.5 ps, cooled it to 1400 K in 9 ps and then to 100 K, and relaxed it. r²SCAN at 500 eV (PAW, Γ point, dipole correction) then relaxed it for up to 12 steps, towards 0.12 eV/Å. Atoms tagged 0 stayed where the potentials put them, and those tagged 2 moved as one body. The undoped stacks' and crystalline oxides' values were calculated beforehand in the DFT code, with the same PAW files. A threshold shift is the vacuum step of a blank, which is the same stack with a layer of HfO₂, less this stack's. The blank's layer has as many cations as this one. What HSE06 adds to the blank is taken from a blank with eight. No cell was tested for whether bonds still join the silica to the hafnia.", "check_against_measurements": "At this dose the method failed its check. With La, Al and Y, mean shifts from the blank were 0.165 V off, where predicting no shift gives 0.166, though the three came out in the measured order. From the stack with no layer, which wasn't the check's zero, they were 0.05 V off. The measured values were interpolated or scaled from other doses, and the other elements and quantities are unchecked at this one. Measured with Al alone, in other stacks: +40 mV for each 10¹⁴/cm² (Suarez-Segovia et al., IEEE Electron Device Letters), and +0.12 V for 0.56 nm of its oxide (Zheng et al., IEEE Transactions on Electron Devices, 2022). No measured shift was compared for Ca.", "limits": "There is no silicon channel, gate metal or fixed charge, and the layer was put at the interface by hand. The potentials have no explicit long-range electrostatics. PET-MAD's energies favour large dipoles more than r²SCAN's do, so it probably exaggerates differences between layers. The slab's free faces can set its gap. The melt's height is fixed by an assumed volume for each oxide, which the added thickness mostly repeats.", "note": "This is one small glass. Its step scatters from glass to glass by 0.6 to 1.2 V, depending on the layer, so only the mean of many is a prediction. A state's shares are as the DFT code divides it among the atoms, and another division would give other shares.", "zero_of_the_shifts": "The blank only adds HfO₂ to HfO₂, which should shift nothing, yet its vacuum step lies 0.21 ± 0.05 V from that of the stack with no layer, for an unknown cause. So the zero of these shifts is unsure by about that much, and those from the blank were mostly more negative than the measured ones.", "threshold_shift_of_all_cells_V": {"mean": -0.305, "standard_error": 0.076, "cells": 128, "mean_from_the_stack_with_no_layer": -0.091}, "r2SCAN": {"vacuum_step_hafnia_less_silica_eV": -2.419, "slab_gap_eV": 3.36, "highest_filled_state_shares": {"Si": 0.03, "O": 0.95, "Hf": 0.0, "Ca": 0.01, "Al": 0.01}, "lowest_empty_state_shares": {"Si": 0.0, "O": 0.4, "Hf": 0.6, "Ca": 0.0, "Al": 0.0}, "threshold_shift_V": 0.979, "largest_force_left_eV_per_angstrom": 0.059, "dopants": {"Al": {"effective_coordination_number": 4.24, "oxygen_bond_angstrom": 1.822, "share_of_its_oxygens_on_Si": 0.56, "share_of_its_oxygens_on_Hf": 0.44}, "Ca": {"effective_coordination_number": 5.24, "oxygen_bond_angstrom": 2.37, "share_of_its_oxygens_on_Si": 0.58, "share_of_its_oxygens_on_Hf": 0.5}}, "Si_O_Si_bridges": 41, "oxygens_on_one_Si": 14, "O_O_bonds": 0}, "structure_from_the_learned_potentials": {"cell_angstrom": [10.5, 10.5, 28.0], "elements": "Si Si Si O O Si O Si O O O O O Si O Si O Si O O O Si O O Si O O O O O Si Si Si O Si Si O Si O O O O Si O Si O O O O O Si Si O O O Si Si O O O Si O O Si O O O O O O O O O O Hf O Hf Hf Hf O O Hf O O O O O O Hf Hf O Hf Hf O O Hf Hf O O Hf Hf Hf O O O Hf O Hf O Hf Hf O O O O O Hf O O Hf O O O O O O O O O O Hf O O O O O Hf O O Hf O O O Hf O Ca Al O O Al Ca O O", "tags": "011111111000010101011101111100100011001111100111110000000001000010010111211122221121122112212122121221212111221211121122111121211211222121222221111111111", "positions_angstrom": [[6.223, 4.49, 6.721], [5.698, 4.456, 9.682], [8.133, 2.753, 10.432], [3.454, 4.384, 14.058], [9.432, 7.374, 13.211], [2.633, 5.3, 10.149], [1.249, 4.67, 9.491], [0.302, 6.782, 12.516], [0.202, 5.176, 12.505], [4.187, 0.811, 6.071], [7.568, 8.087, 6.173], [6.368, 3.982, 8.249], [7.666, 4.291, 5.974], [8.088, 8.17, 12.703], [9.73, 7.758, 7.654], [4.186, 9.644, 11.355], [4.166, 2.169, 8.265], [7.876, 0.564, 12.275], [9.373, 4.705, 7.908], [9.655, 1.816, 14.356], [2.274, 1.906, 14.529], [2.262, 0.565, 15.418], [4.89, 8.663, 6.526], [10.056, 8.92, 17.552], [9.8, 0.618, 15.32], [5.106, 8.447, 10.748], [8.867, 9.791, 15.323], [7.05, 0.124, 10.931], [3.679, 10.112, 8.364], [10.27, 10.38, 7.381], [7.513, 0.221, 9.378], [9.988, 9.17, 8.395], [6.169, 7.696, 6.982], [6.127, 0.39, 8.546], [6.298, 7.514, 10.199], [3.436, 3.028, 14.865], [9.416, 6.224, 5.624], [9.2, 7.764, 6.119], [9.409, 3.705, 10.187], [4.051, 4.539, 9.638], [2.472, 8.725, 17.438], [0.526, 7.578, 11.125], [1.736, 8.16, 10.181], [8.571, 9.499, 9.072], [10.389, 3.931, 8.92], [7.564, 7.739, 11.222], [8.243, 1.662, 9.226], [6.641, 3.429, 10.616], [2.592, 6.886, 9.617], [8.693, 9.694, 12.587], [9.216, 4.729, 6.278], [3.746, 9.859, 6.744], [6.428, 7.874, 8.605], [5.076, 3.48, 6.116], [2.205, 9.547, 6.204], [0.645, 10.102, 6.048], [0.906, 2.618, 6.379], [0.977, 9.071, 9.015], [0.717, 1.18, 5.576], [6.09, 5.922, 10.229], [3.995, 2.358, 6.645], [5.842, 6.102, 6.683], [2.51, 2.918, 6.253], [4.596, 0.791, 9.027], [4.355, 0.614, 10.596], [0.59, 2.769, 7.999], [10.373, 3.712, 5.702], [2.659, 9.142, 11.092], [10.183, 8.895, 5.353], [6.998, 7.809, 13.867], [4.588, 9.956, 12.871], [2.66, 5.274, 11.731], [9.796, 4.657, 20.825], [5.955, 0.027, 16.528], [7.964, 4.574, 17.113], [0.823, 10.377, 15.221], [1.047, 0.522, 21.118], [6.296, 8.43, 22.215], [2.792, 3.184, 22.217], [6.296, 9.904, 20.826], [6.281, 3.415, 16.961], [9.917, 2.249, 18.475], [6.295, 1.932, 20.632], [1.021, 1.008, 19.074], [2.866, 5.84, 17.042], [4.544, 1.887, 22.59], [1.046, 1.892, 22.59], [3.219, 3.366, 16.498], [6.317, 2.072, 18.542], [9.795, 3.186, 22.217], [2.797, 9.907, 20.831], [9.724, 7.294, 18.526], [6.292, 3.182, 22.217], [9.72, 3.68, 16.887], [1.046, 7.14, 22.591], [9.799, 8.435, 22.219], [5.39, 0.343, 14.457], [2.796, 1.934, 20.632], [5.999, 6.023, 16.694], [4.545, 0.52, 21.117], [4.543, 5.768, 21.11], [8.24, 9.77, 17.319], [6.299, 7.18, 20.628], [4.648, 5.955, 18.968], [8.041, 1.887, 22.588], [4.108, 9.953, 17.345], [4.795, 2.167, 14.721], [2.697, 2.185, 18.558], [8.046, 7.137, 22.584], [1.045, 5.773, 21.114], [6.423, 7.301, 18.43], [1.042, 4.334, 22.644], [4.504, 3.27, 18.803], [8.048, 3.164, 18.748], [3.537, 10.061, 15.273], [4.544, 4.328, 22.638], [0.995, 4.858, 16.779], [1.055, 6.346, 18.983], [9.802, 1.936, 20.634], [2.796, 8.432, 22.217], [1.175, 3.473, 18.385], [7.004, 0.867, 13.563], [7.971, 8.477, 18.968], [7.809, 0.649, 18.864], [8.044, 4.33, 22.64], [8.05, 5.892, 18.737], [9.798, 9.907, 20.83], [7.347, 8.004, 16.642], [8.538, 1.998, 11.836], [6.295, 4.654, 20.825], [2.909, 7.204, 18.514], [9.538, 1.021, 16.928], [4.547, 7.135, 22.584], [2.794, 7.184, 20.63], [9.806, 7.186, 20.631], [4.507, 0.742, 18.891], [8.044, 5.769, 21.113], [4.784, 8.433, 18.448], [2.792, 4.656, 20.828], [8.045, 0.518, 21.117], [4.548, 9.577, 22.642], [8.044, 9.579, 22.643], [1.048, 9.582, 22.647], [4.583, 4.658, 17.337], [2.582, 0.923, 16.995], [0.198, 8.129, 15.326], [7.073, 6.83, 15.328], [1.032, 4.567, 14.892], [1.472, 6.994, 13.653], [1.985, 5.188, 13.376], [9.49, 3.921, 13.914], [8.004, 5.332, 15.223], [10.135, 6.335, 16.777]]}, "structure_after_r2SCAN": {"cell_angstrom": [10.5, 10.5, 28.0], "elements": "Si Si Si O O Si O Si O O O O O Si O Si O Si O O O Si O O Si O O O O O Si Si Si O Si Si O Si O O O O Si O Si O O O O O Si Si O O O Si Si O O O Si O O Si O O O O O O O O O O Hf O Hf Hf Hf O O Hf O O O O O O Hf Hf O Hf Hf O O Hf Hf O O Hf Hf Hf O O O Hf O Hf O Hf Hf O O O O O Hf O O Hf O O O O O O O O O O Hf O O O O O Hf O O Hf O O O Hf O Ca Al O O Al Ca O O", "tags": "011111111000010101011101111100100011001111100111110000000001000010010111211122221121122112212122121221212111221211121122111121211211222121222221111111111", "positions_angstrom": [[6.223, 4.49, 6.721], [5.674, 4.452, 9.671], [8.102, 2.755, 10.403], [3.174, 4.208, 14.043], [9.333, 7.372, 13.179], [2.603, 5.284, 10.149], [1.23, 4.685, 9.466], [0.17, 6.729, 12.472], [0.016, 5.13, 12.394], [4.187, 0.811, 6.071], [7.568, 8.087, 6.173], [6.368, 3.982, 8.249], [7.666, 4.291, 5.974], [7.973, 8.149, 12.682], [9.73, 7.758, 7.654], [4.147, 9.615, 11.317], [4.166, 2.169, 8.265], [7.768, 0.601, 12.305], [9.373, 4.705, 7.908], [9.377, 1.563, 14.242], [1.989, 1.65, 14.346], [2.002, 0.309, 15.237], [4.89, 8.663, 6.526], [9.748, 8.643, 17.474], [9.524, 0.35, 15.194], [5.065, 8.422, 10.718], [8.573, 9.533, 15.244], [7.018, 0.152, 10.923], [3.679, 10.112, 8.364], [10.27, 10.38, 7.381], [7.51, 0.216, 9.376], [9.988, 9.17, 8.395], [6.169, 7.696, 6.982], [6.127, 0.39, 8.546], [6.271, 7.502, 10.175], [3.075, 2.809, 14.761], [9.416, 6.224, 5.624], [9.2, 7.764, 6.119], [9.401, 3.681, 10.182], [4.03, 4.538, 9.65], [2.13, 8.444, 17.233], [0.479, 7.576, 11.131], [1.697, 8.15, 10.192], [8.571, 9.499, 9.072], [10.389, 3.931, 8.92], [7.546, 7.753, 11.168], [8.246, 1.652, 9.224], [6.609, 3.418, 10.6], [2.572, 6.878, 9.661], [8.52, 9.7, 12.648], [9.216, 4.729, 6.278], [3.746, 9.859, 6.744], [6.428, 7.874, 8.605], [5.076, 3.48, 6.116], [2.205, 9.547, 6.204], [0.645, 10.102, 6.048], [0.906, 2.618, 6.379], [0.977, 9.071, 9.015], [0.717, 1.18, 5.576], [6.072, 5.911, 10.228], [3.995, 2.358, 6.645], [5.842, 6.102, 6.683], [2.51, 2.918, 6.253], [4.596, 0.791, 9.027], [4.335, 0.596, 10.596], [0.59, 2.769, 7.999], [10.373, 3.712, 5.702], [2.612, 9.136, 11.102], [10.183, 8.895, 5.353], [6.836, 7.669, 13.75], [4.54, 9.874, 12.848], [2.55, 5.183, 11.728], [9.433, 4.384, 20.66], [5.69, 0.058, 16.61], [7.587, 4.288, 16.915], [0.555, 10.125, 15.054], [0.684, 0.249, 20.953], [5.933, 8.157, 22.05], [2.429, 2.911, 22.052], [5.933, 9.631, 20.661], [5.915, 3.136, 16.758], [9.548, 2.003, 18.334], [5.933, 1.659, 20.468], [0.663, 0.738, 18.913], [2.516, 5.581, 16.88], [4.181, 1.614, 22.425], [0.683, 1.619, 22.425], [2.776, 3.112, 16.387], [5.948, 1.717, 18.284], [9.433, 2.913, 22.053], [2.434, 9.634, 20.667], [9.381, 6.987, 18.374], [5.93, 2.91, 22.052], [9.373, 3.43, 16.738], [0.683, 6.867, 22.426], [9.436, 8.162, 22.054], [5.241, 0.268, 14.437], [2.433, 1.661, 20.467], [5.696, 5.748, 16.538], [4.183, 0.247, 20.952], [4.181, 5.496, 20.946], [7.953, 9.517, 17.232], [5.936, 6.908, 20.463], [4.293, 5.666, 18.794], [7.679, 1.614, 22.424], [3.757, 9.689, 17.215], [4.47, 2.004, 14.673], [2.322, 1.914, 18.4], [7.684, 6.864, 22.419], [0.682, 5.501, 20.95], [6.071, 7.025, 18.264], [0.679, 4.061, 22.479], [4.171, 2.965, 18.593], [7.65, 2.87, 18.53], [3.333, 9.856, 15.14], [4.182, 4.056, 22.474], [0.656, 4.556, 16.617], [0.714, 6.065, 18.835], [9.439, 1.664, 20.469], [2.434, 8.16, 22.052], [0.807, 3.214, 18.266], [6.791, 0.936, 13.524], [7.625, 8.184, 18.815], [7.544, 0.39, 18.757], [7.681, 4.057, 22.475], [7.698, 5.608, 18.546], [9.435, 9.634, 20.666], [6.904, 7.841, 16.492], [8.451, 2.034, 11.85], [5.932, 4.381, 20.66], [2.558, 6.929, 18.342], [9.258, 0.757, 16.795], [4.184, 6.862, 22.419], [2.432, 6.911, 20.466], [9.444, 6.913, 20.466], [4.08, 0.442, 18.774], [7.682, 5.496, 20.948], [4.425, 8.15, 18.274], [2.43, 4.384, 20.664], [7.683, 0.246, 20.952], [4.185, 9.304, 22.477], [7.682, 9.306, 22.478], [0.685, 9.31, 22.482], [4.237, 4.384, 17.16], [2.243, 0.651, 16.828], [0.056, 7.896, 15.325], [6.806, 6.638, 15.17], [0.722, 4.279, 14.729], [1.316, 6.826, 13.655], [1.755, 5.04, 13.307], [9.243, 3.691, 13.655], [7.716, 5.129, 15.06], [9.853, 6.087, 16.62]]}, "run_times": ["melt and quench of 2 cells with the learned potential PET-MAD, 64 runs (153 atoms): 3,004 to 7,152 s each on 4 vCPUs (AMD EPYC).", "r²SCAN relaxation, 128 runs (153 atoms): 80 to 699 s each on 16 vCPUs (AMD EPYC, Intel Xeon).", "HSE06 single point, 4 runs (153 atoms): 375 to 753 s each on 16 vCPUs (AMD EPYC, Intel Xeon)."]}